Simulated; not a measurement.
{"formula": "In", "space_group": "Fm-3m", "property": "sound speeds, the Debye temperature, and rough estimates of the thermal conductivity", "method": {"name": "Christoffel's equation for sound, starting from the crystal as relaxed in r²SCAN+rVV10", "program": "dft", "in_general": "The elastic constants, from strained cells in the ground state's own method, give the speeds and the Debye temperature. Cahill's model gives the conductivity of a glass, and Slack's formula a rough one for the crystal, with no scattering calculated and the anharmonicity guessed from Poisson's ratio. In our test on 51 measured crystals, with r²SCAN's elastic constants, Slack's was typically off by a factor of 2.6, either way. The ground state's own program gives the stresses. Our own scripts fit the elastic constants to them, and apply the published formulas."}, "caution": "Some of these results are doubtful; see the notes after them.", "values": {"longitudinal_sound_speed_of_a_polycrystal_in_km/s": null, "shear_sound_speed_of_a_polycrystal_in_km/s": null, "Debye_mean_of_the_sound_speeds_in_km/s": null, "highest_sound_speed_in_any_direction_in_km/s": null, "lowest_sound_speed_in_any_direction_in_km/s": null, "acoustic_impedance_of_a_polycrystal_in_MRayl": null, "Debye_temperature_from_the_elastic_constants_in_K": null, "least_lattice_thermal_conductivity_at_300_K_by_Cahill's_model_in_W/(m_K)": null, "lattice_thermal_conductivity_at_300_K_by_Slack's_formula_in_W/(m_K)": null}, "structure": {"cell": {"a": 4.682}, "sites": [["In", "4a", 0, 0, 0]], "relaxed_in": "r²SCAN+rVV10", "starting_structure": "a measured one from the Crystallography Open Database"}, "notes_on_the_results": {"notes": ["Sound, from the elastic constants by the DFT code's r²SCAN+rVV10: there are no speeds to give.", "Elastic constants in GPa (atoms relaxed under strains of about 2%): C₁₁ = 44.9, C₁₂ = 47.0, C₄₄ = 6.1.", "The crystal is mechanically unstable, and has no moduli: a strain in the proportions ε₁ = ε₂ = −0.5, ε₃ = 1 lowers its energy. That strain's stiffness is so near zero that a small error could reverse this."]}, "run_times": {"this_calculation": ["r²SCAN+rVV10 relaxation in a fixed cell for the elastic constants, 2 runs (1 atom, 25×25×25 k-mesh, 1 step): 7 s each on 16 vCPUs (Intel Xeon)."]}}